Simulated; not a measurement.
{"formula": "RbPbBr3", "space_group": "Pnma", "property": "spin–orbit splittings at the band edges", "method": {"name": "r²SCAN with spin–orbit coupling", "program": "dft", "known_error": "In our tests on 11 semiconductors with no atom heavier than tellurium, r²SCAN's split-off energies were typically 5% under the measured ones (in Carrier and Wei, arXiv:cond-mat/0403409), while its gaps are usually too narrow, and its spin splittings have had only one test against measurement (Sakano et al., arXiv:1205.3005)."}, "notes": ["The bands, and so the gap, were made self-consistent with spin–orbit coupling, with no atom moved.", "The crystal has an inversion, which with time reversal keeps every level twofold, so no band's spins are split.", "Coordinates of k are in the reciprocal axes of the conventional cell.", "The remaining notes are on the crystal's structure and ground state.", "Without spin–orbit coupling, the gap in r²SCAN+rVV10 of a halide of Tl or Pb is typically about 10% too narrow.", "With spin–orbit coupling a gap in r²SCAN+rVV10 is usually too narrow, so it needn't be nearer the real one than the gap without."], "structure": {"cell": {"a": 9.334, "b": 4.562, "c": 16.263}, "sites": [["Rb", "4c", 0.0933, 0.25, 0.1744], ["Pb", "4c", 0.3312, 0.25, 0.9389], ["Br", "4c", 0.1853, 0.25, 0.7845], ["Br", "4c", 0.343, 0.25, 0.5097], ["Br", "4c", 0.4725, 0.25, 0.1178]], "relaxed_in": "r²SCAN+rVV10", "starting_structure": "a calculated one from the Open Quantum Materials Database"}, "values": {"r²SCAN_gap_without_the_coupling_eV": 3.18, "r²SCAN_gap_with_the_coupling_eV": 2.68, "valence_top_at": "near k = (0, 0.35, 0)", "conduction_bottom_at": "near k = (0.38, 0, 0)", "valence_spin_splitting_meV": 0, "valence_spin_splitting_coefficient_α_eV_Å": 0, "conduction_spin_splitting_meV": 0, "conduction_spin_splitting_coefficient_α_eV_Å": 0}, "ground_state": {"method": "r²SCAN+rVV10", "program": "dft", "energy_above_hull_meV_per_atom": 2, "magnetic_order": "none"}, "notes_on_the_results": {"notes": ["Without the coupling, neither edge is a threefold level that lies clear of the other bands, so no split-off energy is given."]}, "run_times": {"this_property": ["r²SCAN single point, 2 runs (20 atoms): 8 s (16 k-points) and 14 s (60 k-points) on 4 vCPUs (AMD EPYC).", "r²SCAN single point with band energies, 2 runs (20 atoms, 16 k-points): 9 s (bands at 25 k-points) and 11 s (bands at 47 k-points) on 16 vCPUs (AMD EPYC).", "r²SCAN single point with band energies (20 atoms, 16 k-points, bands at 7 k-points): 13 s on 4 vCPUs (AMD EPYC).", "r²SCAN+SOC single point with band energies (20 atoms, 16 k-points, with a search for the band edges over many further k-points): 18 s on 16 vCPUs (AMD EPYC).", "Together these used 12 vCPU-minutes."]}}